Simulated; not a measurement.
{"material": "amorphous Al₅₃Si₃₉B₈ oxynitride with 34% N", "nominal_atomic_percent": {"Al": 21.64, "B": 3.27, "N": 20.12, "O": 39.05, "Si": 15.93}, "how_its_cells_were_made": "The learned potential PET-MAD-S 1.6 cooled 6 melts of about 98 atoms (starting temperature 3700 to 4400 K) at 100 to 120 K/ps, with its pressure corrected to DFT's, to 45% of their starting temperature, and then to 300 K in a few ps. VASP, in r²SCAN+rVV10 without spin, then relaxed each glass's atoms and volume at 0 K. Springs kept the hot anions from pairing. So fast a quench leaves more disorder than a real glass has, and the composition may really crystallise or unmix.", "caution": "Some of these results are doubtful; see the notes after them.", "cell": "Number 3 of 6. One cell's values scatter about the glass's.", "atoms_in_the_cell": {"Al": 21, "B": 3, "N": 20, "O": 38, "Si": 16}, "structure": {"method": "A learned potential's quench, last relaxed in r²SCAN+rVV10 by our DFT code.", "cubic_cell_side_angstrom": 10.471, "positions_angstrom": {"Al": [[10.2, 0.4, 8.3], [1.64, 4.89, 6.04], [1.19, 1.54, 5.71], [2.01, 10.45, 2.47], [6.56, 4.38, 3.24], [5.02, 5.12, 10.15], [9.49, 2.92, 9.76], [1.35, 5.98, 3.12], [2.46, 4.18, 9.03], [4.63, 5.57, 4.89], [4.28, 9.26, 1.08], [5.56, 3.0, 8.38], [8.39, 2.62, 2.01], [7.52, 6.66, 5.33], [2.59, 6.83, 8.44], [1.5, 9.33, 8.12], [6.09, 0.76, 6.82], [5.45, 1.42, 2.48], [5.93, 7.92, 9.12], [0.95, 9.0, 0.31], [3.92, 3.17, 6.41]], "B": [[3.39, 2.12, 4.26], [6.76, 3.65, 5.96], [9.92, 5.87, 5.06]], "N": [[1.53, 5.41, 7.8], [6.46, 4.96, 5.19], [7.66, 8.35, 9.24], [5.01, 0.47, 1.03], [7.3, 8.52, 1.64], [9.58, 4.13, 8.44], [7.14, 5.84, 2.23], [8.94, 1.55, 8.65], [5.74, 2.69, 6.47], [8.28, 7.81, 6.54], [2.96, 1.92, 5.49], [3.93, 2.41, 3.08], [6.1, 1.2, 8.85], [2.03, 4.47, 2.19], [0.78, 5.82, 4.8], [0.99, 0.02, 9.62], [3.39, 4.75, 5.78], [5.03, 8.14, 2.47], [6.93, 8.28, 4.5], [10.3, 5.84, 2.0]], "O": [[5.16, 7.47, 7.6], [0.8, 0.94, 4.11], [3.53, 5.67, 9.39], [2.55, 9.16, 1.18], [4.84, 9.98, 6.61], [8.05, 3.2, 6.2], [6.16, 0.15, 3.46], [2.64, 7.1, 3.14], [4.37, 3.96, 0.82], [6.59, 2.75, 2.55], [3.79, 3.26, 8.19], [1.56, 2.73, 9.57], [8.92, 6.39, 4.18], [7.97, 0.05, 0.24], [10.05, 3.3, 0.97], [7.87, 2.55, 0.22], [0.96, 5.12, 10.16], [3.17, 9.72, 3.65], [1.69, 8.0, 9.37], [4.7, 4.95, 3.18], [9.28, 9.69, 4.56], [7.54, 0.03, 6.31], [8.54, 4.05, 3.12], [5.65, 6.77, 0.12], [10.06, 9.13, 7.94], [8.97, 1.18, 2.74], [0.39, 3.18, 6.16], [3.44, 0.92, 9.34], [9.78, 8.47, 0.37], [2.78, 8.31, 7.21], [4.83, 9.19, 9.75], [6.17, 4.39, 9.12], [2.11, 1.3, 1.29], [4.26, 7.6, 5.11], [9.31, 5.34, 6.18], [9.7, 6.75, 8.72], [0.39, 9.76, 2.34], [1.02, 0.42, 7.04]], "Si": [[8.02, 9.18, 5.51], [2.02, 1.27, 10.15], [9.42, 3.82, 6.8], [0.1, 5.44, 8.75], [8.8, 5.63, 2.68], [6.31, 7.14, 1.61], [8.27, 8.93, 0.29], [3.67, 8.19, 3.6], [9.98, 0.15, 3.42], [7.67, 1.24, 9.69], [4.88, 0.44, 9.86], [0.63, 4.55, 1.22], [4.34, 8.46, 6.61], [8.88, 7.98, 8.09], [3.63, 3.95, 2.26], [6.49, 9.1, 3.1]]}}, "density": {"method": "The volume that VASP's r²SCAN+rVV10 gave after the learned potential's quench.", "known_error": "It was 4% from the measured density (root mean square) in 45 oxide glasses and dense films.", "g_per_cm3": 2.8}, "thermal_conductivity": {"method": "Calculated by the harmonic theory of Allen and Feldman, in r²SCAN+rVV10 without spin, by our plane-wave PAW DFT code. That relaxed the cell's atoms again at its volume, to 0.003 eV/Å, and found its force constants by perturbation theory, at 500 eV and Γ. They were interpolated to 4×4×4 wavevectors, with the long-ranged forces of the Born charges. A mode's diffusivity sums its couplings to the others by the heat flux, and we gave that sum's delta function a Gaussian's standard deviation of 1.6 meV, which is four spacings of the lower half of the modes. The modes have Bose–Einstein statistics, and the structure is frozen at every temperature. Anharmonicity, the long free paths of sound waves, any electrons' heat and a film's interfaces are left out.", "known_error": "It usually reads low, and it failed its check on films. For about 55 bulk oxide glasses at room temperature, it gave a median 0.8 of the measured value, and 0.65 to 1.1 for eight in ten. About a quarter of those were measured as diffusivities, which we multiplied by our own heat capacities. For 19 oxide and nitride films the median was 0.8 too, but that range was 0.5 to 1.6, and it predicted the changes between one laboratory's films no better than assuming none. In–Zn and In–Ga–Zn oxides read 0.45 to 0.75, and no oxide of Hf or Zr could be checked. Other temperatures are nearly unchecked, and the cold values can be much lower still, as Si₃N₄'s was at 100 K.", "at_300_k_w_per_m_k": 1.15, "along_x_y_and_z_at_300_k_w_per_m_k": [1.25, 1.09, 1.13], "by_temperature_w_per_m_k": {"100 K": 0.461, "150 K": 0.714, "200 K": 0.905, "250 K": 1.05, "300 K": 1.15, "400 K": 1.29, "500 K": 1.38, "600 K": 1.43}}, "dielectric_response": {"method": "Perturbation theory in r²SCAN+rVV10 by our DFT code, on a shifted 2×2×2 mesh, with the ions' part from the harmonic modes at Γ. One soft mode can dominate that part in a cell.", "known_error": "These weren't themselves checked against measurements. In 356 oxide cells both constants were a median 2% above those of a method in VASP, whose static constant erred by about 25% against measured oxides. That one was 1.6 to 1.8 times too high for five of nine films with much La or Zr, and only 0.4 to 0.6 of the four highest measured constants, those of Nb₂O₅, SrTa₂O₆, LaLuO₃ and a bismuth borate.", "electronic_dielectric_constant": 3.02, "static_dielectric_constant": 7.9, "mean_born_charges_e": {"Al": 2.72, "B": 1.89, "N": -2.15, "O": -1.87, "Si": 3.2}}, "notes_on_the_results": {"caution": ["In this cell, as last relaxed in r²SCAN+rVV10 by our DFT code, boron has only two neighbours within 2 Å at 1 of 3 sites. The learned potential's fast quench often leaves such atoms, which a real glass needn't have. In r²SCAN+rVV10, cells with them typically have a harmonic mode at 1,800 to 2,100 cm⁻¹, which cells without them lack."]}, "run_times": ["r²SCAN+rVV10 relaxation, perturbation theory with a field and Allen–Feldman sums in our DFT code (98 atoms): 340 s on 16 vCPUs (AMD EPYC)."]}